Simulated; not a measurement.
{"material": "amorphous As₂₂Ge₁₅Te₆₃", "nominal_atomic_percent": {"As": 22.0, "Ge": 15.0, "Te": 63.0}, "how_its_cells_were_made": "A learned potential (a NEP) cooled 6 melts of about 100 atoms (starting temperature 1200 K) at 0.7 K/ps, under 0.3 GPa, and another, PET-MAD, annealed them. VASP, in r²SCAN+rVV10 without spin, then relaxed each glass's atoms and volume at 0 K. The melts were cooled under a load, which was chosen to bring six trial glasses near their measured densities. So fast a quench leaves more disorder than a real glass has, and the composition may really crystallise or unmix.", "cell": "Number 1 of 6. One cell's values scatter about the glass's.", "atoms_in_the_cell": {"As": 22, "Ge": 15, "Te": 63}, "structure": {"method": "A learned potential's quench, last relaxed in r²SCAN+rVV10 by our DFT code.", "cubic_cell_side_angstrom": 14.855, "positions_angstrom": {"As": [[12.72, 11.11, 7.27], [2.78, 7.69, 14.03], [3.77, 1.01, 12.17], [11.24, 11.79, 9.19], [8.39, 4.13, 4.09], [1.92, 6.29, 4.27], [6.8, 3.05, 2.51], [7.03, 9.93, 6.82], [7.44, 7.24, 10.06], [3.44, 14.4, 0.81], [9.41, 12.56, 2.54], [2.84, 3.54, 8.23], [2.37, 14.48, 8.91], [11.12, 5.63, 3.68], [3.91, 12.64, 6.67], [5.04, 3.34, 9.41], [14.1, 2.7, 8.55], [5.53, 12.68, 9.95], [3.8, 0.25, 7.0], [0.64, 13.03, 3.97], [9.88, 7.6, 4.59], [13.37, 14.45, 0.88]], "Ge": [[1.45, 1.87, 9.44], [13.1, 7.05, 3.32], [0.06, 11.31, 8.37], [11.03, 3.86, 10.91], [8.98, 0.78, 1.0], [1.34, 0.49, 3.51], [0.44, 8.35, 11.35], [13.93, 7.81, 5.52], [6.24, 4.55, 7.54], [10.04, 8.48, 2.29], [12.2, 1.09, 8.76], [10.94, 7.17, 13.44], [12.39, 10.57, 11.02], [6.16, 12.14, 7.59], [12.84, 2.34, 5.25]], "Te": [[12.59, 7.96, 10.95], [11.56, 11.13, 13.38], [8.89, 9.45, 10.17], [8.29, 10.33, 1.53], [1.67, 11.9, 1.82], [1.96, 5.6, 9.64], [2.25, 5.14, 14.25], [13.17, 5.52, 13.83], [11.95, 14.02, 10.52], [0.14, 11.13, 10.99], [6.79, 14.85, 12.78], [2.21, 13.84, 12.74], [11.76, 0.18, 6.36], [6.35, 7.47, 0.8], [7.66, 2.11, 11.19], [8.8, 9.69, 13.06], [11.55, 4.55, 6.11], [1.28, 2.05, 12.05], [7.85, 12.93, 11.04], [12.21, 8.51, 7.37], [3.63, 11.43, 13.32], [9.36, 5.63, 11.92], [14.36, 12.14, 0.04], [7.47, 6.62, 4.07], [13.62, 4.31, 10.62], [5.84, 0.92, 8.72], [5.33, 9.57, 4.83], [10.58, 1.91, 12.59], [4.48, 1.77, 14.61], [10.29, 13.82, 14.53], [4.42, 10.36, 10.72], [12.27, 2.48, 2.7], [1.83, 9.57, 7.61], [12.77, 2.83, 14.18], [5.0, 4.96, 2.27], [7.24, 14.13, 2.44], [0.64, 2.05, 5.51], [4.51, 6.23, 6.45], [13.05, 13.5, 3.31], [5.47, 8.45, 8.44], [10.19, 2.78, 8.69], [0.22, 5.65, 2.3], [0.26, 13.78, 7.57], [0.74, 1.19, 1.1], [5.61, 12.65, 0.35], [4.22, 6.39, 10.93], [3.53, 4.12, 4.62], [12.53, 9.2, 1.94], [9.47, 6.4, 0.79], [9.26, 11.73, 5.19], [6.12, 8.55, 13.08], [4.65, 4.56, 12.98], [0.34, 8.61, 14.06], [4.62, 12.2, 4.17], [3.96, 0.54, 3.28], [0.86, 9.66, 5.05], [0.39, 5.74, 6.33], [9.92, 1.18, 3.44], [8.13, 13.69, 6.78], [3.71, 8.4, 1.53], [8.14, 3.19, 0.23], [8.44, 5.89, 8.04], [7.04, 2.7, 5.89]]}}, "density": {"method": "The volume that VASP's r²SCAN+rVV10 gave after the learned potential's quench.", "known_error": "It was about 4% under the measured density in 32 chalcogenide glasses and films.", "g_per_cm3": 5.46}, "thermal_conductivity": {"method": "Calculated by the harmonic theory of Allen and Feldman, in r²SCAN+rVV10 without spin, by our plane-wave PAW DFT code. That relaxed the cell's atoms again at its volume, to 0.003 eV/Å, and found its force constants by perturbation theory, at 300 eV and Γ. They were interpolated to 4×4×4 wavevectors. The long-ranged forces of the Born charges are left out in this cell, where the filled and empty levels at that k-point, which may be a defect's, lie within 0.5 eV, and the levels there are smeared by 0.05 eV. A mode's diffusivity sums its couplings to the others by the heat flux, and we gave that sum's delta function a Gaussian's standard deviation of 0.29 meV, which is four spacings of the lower half of the modes. The modes have Bose–Einstein statistics, and the structure is frozen at every temperature. Anharmonicity, the long free paths of sound waves, any electrons' heat and a film's interfaces are left out.", "known_error": "It usually reads low, and it failed its check on changes. For about 35 chalcogenide glasses and films at room temperature, it gave a median of about 0.75 of the measured value, and 0.6 to 1.15 for eight in ten. Most bulk selenides read about 0.7, as did Ge₂Sb₂Te₅, the best-measured film, while one laboratory's films and two Te-rich glasses mostly read high. It followed the changes among bulk Ge–Ga–Se glasses, but among like tellurides it did worse than assuming none. Other temperatures are unchecked, and many such glasses soften or crystallise below 600 K.", "at_300_k_w_per_m_k": 0.14, "along_x_y_and_z_at_300_k_w_per_m_k": [0.135, 0.14, 0.144], "by_temperature_w_per_m_k": {"100 K": 0.132, "150 K": 0.136, "200 K": 0.138, "250 K": 0.139, "300 K": 0.14, "400 K": 0.14, "500 K": 0.14, "600 K": 0.14}}, "run_times": ["r²SCAN+rVV10 relaxation, perturbation theory and Allen–Feldman sums in our DFT code (100 atoms): 2,820 s on 16 vCPUs (AMD EPYC)."]}